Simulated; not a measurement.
{"formula": "Li2PbRuCl8", "space_group": "P-1", "property": "refractive index and optical absorption", "method": {"name": "r²SCAN+rVV10 by independent particles, moved to HSE06's gap, without excitons, local fields, phonons or spin–orbit coupling", "program": "dft", "known_error": "We have no test on magnets, and in our tests on 54 other crystals with direct gaps over 1.2 eV, it missed the refractive index measured below the gap by 3% on average."}, "notes": ["Spin–orbit coupling, which is left out, may change the gap and this spectrum.", "The onsets share the error of HSE06's gap. In our one test on a magnet of a 4d or 5d metal HSE06's gap was about 2 eV wider than the measured one, and in 44 magnetic insulators of 3d metals it missed by 0.7 eV on average.", "The remaining notes are on the crystal's structure and ground state.", "Without a U, the gap in r²SCAN+rVV10 of a compound with moments on an open d shell can be several times too narrow.", "The magnetic orders were compared without spin–orbit coupling, which is strong on Ru, and can change which is lowest.", "r²SCAN+rVV10 can choose the wrong magnetic order, or give one to a crystal that really has none."], "caution": "Some of these results are doubtful; see the notes after them.", "values": {"refractive_index_at_long_wavelengths": 2.18, "electronic_permittivity": 4.76, "refractive_index_at_589_nm": 2.02, "refractive_index_at_589_nm_by_polarisation": {"at 7° from c": 1.73, "at 19° from b": 1.97, "at 20° from a": 2.39}, "birefringence_at_long_wavelengths": 0.331, "birefringence_at_589_nm": 0.657, "abbe_number": null, "onset_of_direct_absorption_at_1_per_μm_eV": 1.56, "onset_above_band_gap_eV": 0.13, "onset_of_direct_absorption_at_10_per_μm_eV": 1.58, "direct_absorption_at_589_nm_per_μm": 10, "efficiency_of_an_ideal_solar_cell_0.5_μm_thick_by_direct_absorption_percent": 27.7}, "structure": {"cell": {"a": 6.116, "b": 6.322, "c": 8.067, "alpha": 67.8, "beta": 89.27, "gamma": 79.83}, "sites": [["Li", "2i", 0.4675, 0.3212, 0.1938], ["Pb", "1a", 0, 0, 0], ["Ru", "1b", 0, 0, 0.5], ["Cl", "2i", 0.076, 0.2715, 0.2177], ["Cl", "2i", 0.1423, 0.2128, 0.6407], ["Cl", "2i", 0.3462, 0.7751, 0.5193], ["Cl", "2i", 0.4339, 0.7256, 0.0734]], "relaxed_in": "r²SCAN+rVV10", "starting_structure": "a calculated one from the Alexandria database"}, "ground_state": {"method": "r²SCAN+rVV10", "program": "dft", "energy_above_hull_meV_per_atom": 59, "magnetic_order": "antiferromagnetic"}, "notes_on_the_results": {"notes": ["Every transition is moved up by 1.10 eV, which makes the least direct gap 1.56 eV, as in HSE06. The band gap in HSE06 is 1.44 eV, and without phonons nothing is absorbed between the two.", "The transition across r²SCAN+rVV10's least direct gap is forbidden or nearly so: its Kane energy 2|p|²/m is under 0.01 eV. No transition at that point up to 3.0 eV higher has a mean Kane energy of 1 eV. But absorption is strong just above that gap, so the transition across the least direct gap doesn't describe the edge.", "Some polarisation reaches 1 per μm at 1.56 eV, and at 1.88 eV all of them do, a spread of 0.32 eV. The first polarisation lies along c and the last at 41° from a, 69° apart.", "Up to 9 eV, the mean ε₂, smoothed by 0.1 eV, has 5 peaks, of which the lowest in energy and the most prominent are 3.9 at 1.7 eV, 1.4 at 2.6 eV, 1.9 at 3.1 eV and 6.2 at 7.1 eV.", "Light of 589 nm lies above the direct gap, so the index there is the real part of a complex one, which we haven't tested and which can change fast with the wavelength. The mean index rises by 0.3695 from 656 to 486 nm, for an Abbe number of 2.7, which doesn't count, since the crystal absorbs at or near those wavelengths.", "Sunlight (AM1.5G) offers 31.3 mA/cm² above the band gap of 1.44 eV, of which a film 500 nm thick on a mirror, with no reflection at its front, absorbs 26.5 by direct transitions. With only the radiative loss of a perfect absorber with that gap, a film's efficiency would be 27.7%. That is as uncertain as the absorption near the edge.", "The shift exceeds the gap that it corrects, so the strength of the absorption near the edge is uncertain. Where that absorption is strong, the index is uncertain too, even at long wavelengths. In a magnet one shift for all transitions is crude, and those within an ion's own shell, which colour many such crystals, are missing. With Pb, spin–orbit coupling could lower the edge by anything from almost nothing to about 1.2 eV, and no value from this spectrum is corrected for that. If p, d or f levels of Pb form a band edge, spin–orbit coupling mixes them, which can brighten a weak or forbidden transition, though not one that parity forbids, and can shrink the spread between polarisations."]}, "run_times": {"this_property": ["HSE06 single point with band energies (24 atoms, 18 k-points, bands at 8 k-points, spin-polarised): 54 s on 32 vCPUs (Intel Xeon).", "r²SCAN+rVV10 single point with independent-particle optics (24 atoms, 72 k-points, 36-point k-mesh for the optics, 207 bands, k·p interpolation between the k-points, spin-polarised): 3.5 min on 16 vCPUs (Intel Xeon).", "r²SCAN+rVV10 single point with independent-particle optics (24 atoms, 72 k-points, 1 k-point for the optics, 40 empty bands, spin-polarised): 77 s on 16 vCPUs (Intel Xeon).", "Together these used 1.8 vCPU-hours."]}}